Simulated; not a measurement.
{"formula": "La2Ag2Sn3", "space_group": "Cmcm", "property": "electric field gradients and quadrupole couplings", "method": {"name": "r²SCAN", "program": "dft", "known_error": "In our tests on 74 crystals, 83 quadrupole couplings of various elements lay typically 10% from the measured ones, and within 25% four times in five, though small ones can be far off."}, "notes": ["The gradients are for atoms at rest. Vzz is the tensor's principal value of largest size. A coupling is the size of eQVzz/h, for the isotope's tabulated quadrupole moment Q (Stone, IAEA, INDC(NDS)-0833, 2021). A site's number counts its element's sites in the structure's order.", "Spin–orbit coupling is left out, which can move the gradients at and beside Sn. In our tests it moved some heavy elements' by next to nothing, and Bi's in Bi₂Se₃ by over half."], "caution": "Some of these results are doubtful; see the notes after them.", "structure": {"cell": {"a": 4.799, "b": 20.461, "c": 7.526}, "sites": [["La", "4c", 0, 0.0496, 0.25], ["La", "4c", 0, 0.8415, 0.25], ["Ag", "8f", 0, 0.3056, 0.5573], ["Sn", "4c", 0, 0.2201, 0.25], ["Sn", "8f", 0, 0.4344, 0.0594]], "relaxed_in": "r²SCAN", "starting_structure": "a calculated one from the Alexandria database"}, "values": {"sites": {"La1": {"Vzz_1e21_V_per_m2": -5.25, "asymmetry": 0.02, "Vzz_axis": "along c", "isotope": "139La", "quadrupole_coupling_size_MHz": 26.2, "highest_NQR_line_MHz": 5.61}, "La2": {"Vzz_1e21_V_per_m2": 4.67, "asymmetry": 0.44, "Vzz_axis": "along c", "isotope": "139La", "quadrupole_coupling_size_MHz": 23.3, "highest_NQR_line_MHz": 4.89}, "Ag": {"Vzz_1e21_V_per_m2": -2.99, "asymmetry": 0.56}, "Sn1": {"Vzz_1e21_V_per_m2": 9.58, "asymmetry": 0.86}, "Sn2": {"Vzz_1e21_V_per_m2": -15.4, "asymmetry": 0.21}}}, "ground_state": {"method": "r²SCAN", "program": "dft", "energy_above_hull_meV_per_atom": 9, "magnetic_order": "none"}, "notes_on_the_results": {"notes": ["At Ag, Sn1 and Sn2, a coarser mesh of k-points may change the gradient by up to a quarter, or by 0.04 × 10²¹ V/m² where it is small.", "Where the asymmetry is near 1, Vzz's sign and axis say little."]}, "run_times": {"this_property": ["r²SCAN single point with electric field gradients, 2 runs (14 atoms): 19 s (288 k-points) and 26 s (560 k-points) on 16 vCPUs (AMD EPYC)."]}}